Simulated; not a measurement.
{"formula": "YOsPO", "space_group": "P4/nmm", "property": "Mössbauer parameters", "of": {"nucleus": "189Os"}, "method": {"name": "r²SCAN", "program": "dft", "known_error": "These runs use's own PAW data, which differ from the ground state's."}, "notes": ["The parameters are for atoms at rest. Velocities are for the γ ray of 36.2 keV. The coupling is eQVzz, for the ground level's tabulated quadrupole moment Q of +860 mb (Stone, IAEA, INDC(NDS)-0833, 2021).", "The isomer shift is against a source of ¹⁸⁹Ir, from the density at the nucleus by a straight line that is fitted to the measured shifts of 5 sites. So few sites, none of them in an alloy, make the known error itself unsure, and three of them are complex ions, which we calculated in salts of our own choice. We haven't compared this nucleus's calculated couplings with measured ones.", "Spin–orbit coupling is left out, which can move the gradients at and beside Os. In our tests it moved some heavy elements' by next to nothing, and Bi's in Bi₂Se₃ by over half."], "structure": {"origin_choice": 2, "cell": {"a": 3.98, "c": 7.919}, "sites": [["Y", "2c", 0.25, 0.25, 0.367], ["Os", "2a", 0.75, 0.25, 0], ["P", "2c", 0.25, 0.25, 0.8464], ["O", "2b", 0.75, 0.25, 0.5]], "relaxed_in": "r²SCAN", "starting_structure": "a calculated one from the Open Quantum Materials Database"}, "values": {"sites": {"Os": {"isomer_shift_mm_per_s": 0.47, "quadrupole_coupling_mm_per_s": 16.57, "Vzz_1e21_V_per_m2": 23.3, "asymmetry": 0, "Vzz_axis": "along c"}}}, "ground_state": {"method": "r²SCAN", "program": "dft", "energy_above_hull_meV_per_atom": 14, "magnetic_order": "none"}, "notes_on_the_results": {"notes": ["By Löwdin's projections in the DFT code, Os's d orbitals hold 7.29 electrons, and dxy + dx²−y² − (dxz + dyz)/2 − dz² is −0.28, with z along the axis of Vzz. These counts move charge from anions to cations, so they compare only between sites with like neighbours, and to about 0.03 electron. A positive imbalance makes Vzz more positive, but uneven p orbitals, which aren't counted, often outweigh it."]}, "run_times": {"this_property": ["r²SCAN single point with electric field gradients (8 atoms, 3,150 k-points): 73 s on 4 vCPUs (Intel Xeon).", "r²SCAN single point with electric field gradients on a coarser k-mesh as a check (8 atoms, 1,440 k-points): 25 s on 4 vCPUs (Intel Xeon).", "r²SCAN single point (8 atoms, 810 k-points): 20 s on 4 vCPUs (Intel Xeon).", "Together these used 7.9 vCPU-minutes."]}}